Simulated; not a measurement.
{"formula": "CuHg2BS4", "space_group": "I-4", "property": "point defect", "of": {"defect": "Mn on Cu's site"}, "method": {"name": "r²SCAN supercell at one k-point, searched from several starting structures in PBEsol, corrected for its size, and set against HSE06's band edges", "program": "VASP 6.6.1, with our DFT code for the band edges and the permittivity, and pydefect 0.10.1 for the correction", "known_error": "Twenty-nine levels of Ti to Cu, nearly all in tetrahedral semiconductors, were 0.2 eV from measured ones on average, but both in gaps of over 3.5 eV were 0.8 too high; formation energies were 0.5 eV off for Schottky and Frenkel pairs, nearly all in halides, and a like calculation of neutral oxygen vacancies was 0.8 eV off."}, "notes": ["Charges from +4 to 0 were calculated, in a supercell of 48 atoms whose images lie 10.1 Å apart. There, at one mean-value k-point, away from Γ, VASP relaxed 27 defect structures with PBEsol, and then, with r²SCAN, the best at each charge that the defect held. A relaxation stops, often at its first step in the second functional, once it is predicted to gain under 4 meV more in the first or 8 meV in the second, and that gain is counted. One that runs out of steps may have up to 50 meV left. The size correction (after Kumagai and Oba) uses a static permittivity of 17.2 to 19.8 by axis, from our DFT code's perturbation theory with r²SCAN. That functional gives this crystal a direct gap of only 0.44 eV, so the permittivity is a rough one, from a coarse k-mesh that avoids the points of high symmetry.", "Where Mn has a partly filled d or f shell, its levels are less sure, since r²SCAN misplaces such a shell.", "Only the nearest neighbours are listed, so longer bonds may be left out.", "The remaining notes are on the crystal's structure and ground state.", "r²SCAN puts Cu's and Ag's filled d levels too high, so such a compound's gap is typically 0.6 to 1.1 eV too narrow, and can close."], "caution": "Some of these results are doubtful; see the notes after them.", "values": {"host_band_gap_eV": 1.25, "stable_charges": [1, 0], "further_charges_may_be_stable": true, "transition_levels": [{"charges": "+1/0", "above_valence_band_eV": null, "below_conduction_band_eV": null}], "formation_energy_with_fermi_level_at_valence_band_top_eV": {"+1": -0.36, "0": null}, "formation_energy_with_fermi_level_in_mid_gap_eV": 0.27, "growth_for_these_energies": {"favours_the_defect": "most", "chemical_potentials_from_elements_at_0_K_eV": {"Mn": -1.76, "Cu": -0.29}, "in_equilibrium_with": ["the phases into which the crystal would decompose, in its place", "elemental Hg", "solid HgS from the Materials Project", "solid CuBS₂ from the Materials Project", "solid B₂S₃ from our own calculations", "solid MnS from the Materials Project"]}, "unpaired_electrons": {"+1": 5}}, "structure": {"cell": {"a": 5.493, "c": 10.195}, "sites": [["Cu", "2a", 0, 0, 0], ["Hg", "2b", 0, 0, 0.5], ["Hg", "2c", 0, 0.5, 0.25], ["B", "2d", 0, 0.5, 0.75], ["S", "8g", 0.1786, 0.2794, 0.8638]], "relaxed_in": "r²SCAN", "starting_structure": "a calculated one from the Alexandria database"}, "ground_state": {"method": "r²SCAN", "program": "our DFT code", "energy_above_hull_meV_per_atom": 34, "magnetic_order": "none"}, "notes_on_the_results": {"notes": ["Aligned by the mean electrostatic potential, HSE06's valence-band top lies 0.59 eV below r²SCAN's, and its conduction-band bottom 0.21 eV above r²SCAN's, whose gap is 0.45 eV with the supercell's settings. These values leave out spin–orbit coupling, which hardly changes the ground state's gap. Unless it is said below, a deep level stays put while those edges move, so its depth changes by that edge's shift.", "The level (+1/0) isn't given: a further electron may well be held like the one before it, but this method can't show how deeply. It isn't known whether the defect can turn negative.", "At a charge of +1, with five unpaired electrons and 95% of the atoms' spin on one Mn, it has 4 S at 2.40 Å, where Cu had 4 S at 2.29 Å.", "These energies put the crystal 34 meV per atom above its competing phases of other formulas, so it is taken as level with them, which narrows the chemical potentials' range or fixes them.", "These further numbers aren't settled. A state at a charge of 0 isn't counted, since some of the charge is in a band. If it is counted, then by r²SCAN's own states, at +4, +3, +2, +1 and 0, (+1/0) lies 1.96 eV inside the conduction band. A carrier in a wide orbital is counted from its band edge there, and moves with it from r²SCAN to HSE06. The energy of so spread an electron depends on the cell. At its one k-point, the perfect crystal's lowest empty level lies 0.44 eV above the conduction-band bottom.", "These numbers aren't settled, and are only for information. With the Fermi level at the valence-band top, the formation energy came out at 0.89 eV or less at a charge of 0. A bound isn't a run's energy, but that of the next charge with a weakly bound carrier added.", "With the Fermi level at the valence-band top, the formation energy is 2.42 eV at a charge of +4. By these runs that charge is never stable, and in a larger cell the defect may not keep it.", "Elemental Mn is taken as antiferromagnetic, body-centred cubic δ-Mn. That came out below α-Mn, the real form at room temperature, in the collinear magnetic orders that we calculated. With the Fermi level less than 0.36 eV above the valence-band top its energy is below zero, so it would form until it had pushed the Fermi level back."]}, "run_times": {"this_property": ["Our DFT code, HSE06 single point with band energies (8 atoms, 5×5×5 k-mesh, bands at 2 k-points): 1.9 min on 16 vCPUs (Intel Xeon).", "Our DFT code, r²SCAN single point with band energies (8 atoms, 128 k-points, bands at 4 k-points): 4 s on 4 vCPUs (AMD EPYC 9R45).", "Our DFT code, r²SCAN DFPT permittivity and Born charges with their ground state (8 atoms, 4×4×4 k-mesh): 3.5 min on 4 vCPUs (AMD EPYC 9R14).", "Our DFT code, r²SCAN DFPT Γ-point phonons with their ground state (8 atoms, 4×4×4 k-mesh): 15 min on 4 vCPUs (AMD EPYC 9R45).", "pydefect, finite-size charge corrections, 27 runs: 1 to 4 s each on 4 vCPUs, summing to 58 s.", "Its runs, timed or not, include those on the perfect crystal, and any on an element, but not those behind its hull of competing phases."]}}